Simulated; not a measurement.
{"property": "binding of a point defect to a dislocation", "host": "BN", "host_structure": "zinc-blende", "dislocation": "perfect screw dislocation", "burgers_vector": "1/2⟨110⟩, 2.55 Å long", "line": "⟨110⟩", "form": "another bonding, which relaxed from the start 'shuffle set, in the middle of a six-membered ring' (rings as seen along the line)", "defect": "B in place of N", "series": ["Substitutes for N, and its vacancy, at the perfect screw dislocation (glide set) in c-BN, by defect", "B in place of N at the dislocations of c-BN, by dislocation"], "definition": "The defect's energy in the perfect crystal less that at its best place found at the core, each over the same cell without it, so that a positive value means attraction. The defect is defined by the atoms added and removed, and may take any shape. The main value has the Fermi level at the middle of each method's own gap, and on each side the charge that HSE06 makes stable there, among those found. The cores' own bands keep their filling.", "cell": "A periodic cell of 576 atoms, 10.2 Å long along the line, has two straight dislocations of opposite sign. Each lies 13 Å from the nearest other, and the cell was strained to cancel its mean stress, except along the line. They were begun undissociated, and the cell is too small for widely split partials. One dislocation takes the defect.", "method": "Plane-wave PAW DFT in our DFT code, at 0 K, with no vibrations or spin–orbit coupling. Every run has a cutoff of 330 eV (the middle of its fade, and below the program's default for many elements) and Gaussian smearing of 0.01 eV. r²SCAN relaxed the structures, at its own lattice. The values in HSE06 and a dielectric-dependent r²SCAN hybrid (22.4% exact exchange, which is 1/ε∞ in r²SCAN) are single points on those. Each supercell's energy follows our DFT code's search for lower electronic states, magnetic ones included. The reference is a perfect supercell of 576 atoms with the same length along the line. Forces are under 0.02 eV/Å, at the k-point (¼, ¼, ¼). Charged cells have Kumagai and Oba's correction, with r²SCAN's static permittivity (a mean of 6.9), and the two cells are aligned by the potential at the atoms farthest from the cores. A charge counts only where our own test finds its carriers bound to the defect, and not spread through the cell or along a core. A carrier that only a hybrid's own relaxation would trap is missed.", "search": "At the core the learned potential PET-MAD made 53 relaxations, from unlike sites and from random leaps. At each charge of the main search another learned potential relaxed 32 starts. DFT relaxed 21 structures: the lowest of those and some sites picked for their strain or bonding, and at other charges its own lowest and some with a bond opened. The perfect crystal was searched likewise, with 13 in DFT.", "known_errors": "This kind of calculation missed its small check against measurements. In Si, r²SCAN binds neutral O 44% and neutral B 90% more strongly than measured, and neutral Au 53% more weakly, though measurements average over sites. A weaker check of sites, mostly against images of nitride alloys, passed with 9 of 10: in eight cases in GaN, AlN and diamond (four from one experiment) r²SCAN puts the solute on the observed side of the core, as its size alone would, and in GaN it picks the dislocation that gathers more Al, but not the one that gathers more Mg. Binding energies in other hosts, and the charge levels, are unchecked. In 15 repeats, a cell with 1.8 times the atoms changed r²SCAN's binding by 0.025 eV (3%) on average, and by up to 0.08 eV (20%) for a charged dopant in GaAs. In 5, a longer line changed it by 0.016 eV (1%) on average. In 29 random cases, two searches from different seeds, one twice as wide and neither with exchanges of atoms, gave main values within 0.05 eV in 25. For a vacancy and an interstitial in SiC they differed by 0.6 and 0.7 eV (19 and 66%). In 6 cases the energy at some charge differed by over 0.1 eV, so the other charges and the levels are less sure. On 67 bindings in 14 semiconductors, r²SCAN in VASP differed by 0.024 eV (2%) on average, and at most by 0.18 eV (43%), for Cu in InP. That leaves out five in which VASP ended in another spin state, and those in which it gave no value. In 58 tests of r²SCAN, PBEsol and RPBE on small cells, these settings gave forces within 0.5% of those at 600 eV with the default cores.", "charge": {"at_the_core": 0, "in_the_perfect_crystal": -1}, "binding_energy_eV": {"r²SCAN": 2.69, "HSE06": 3.13, "dielectric-dependent r²SCAN hybrid": 2.9}, "agreement": "All find attraction. They span 0.44 eV, or 15% of their mean size.", "by_charge": {"+2": {"r²SCAN at the core": "1 N + 2 B at 1.49–1.64 Å, 0.0 μB, but not stable while the clean core is neutral, so the core itself may hold these carriers", "r²SCAN in the perfect crystal": "3 B at 1.59–1.97 Å, 0.0 μB, and metastable, as freeing carriers to a band gains 0.10 eV"}, "+1": {"r²SCAN at the core": "1 N + 3 B at 1.56–1.93 Å, 1.0 μB", "r²SCAN in the perfect crystal": "3 B at 1.60–1.73 Å, 1.0 μB", "binding_eV": {"r²SCAN": 4.03, "HSE06": 4.31}}, "0": {"r²SCAN at the core": "3 B + 1 N at 1.56–1.79 Å, 0.0 μB", "r²SCAN in the perfect crystal": "3 B at 1.59 Å, 0.0 μB", "binding_eV": {"r²SCAN": 3.28, "HSE06": 3.51}}, "−1": {"r²SCAN at the core": "3 B + 1 N at 1.57–1.73 Å, 1.0 μB", "r²SCAN in the perfect crystal": "4 B at 1.59–1.73 Å, 1.0 μB", "binding_eV": {"r²SCAN": 1.77, "HSE06": 1.97}}, "−2": {"r²SCAN at the core": "4 B at 1.54–1.73 Å, 0.0 μB", "r²SCAN in the perfect crystal": "4 B at 1.58 Å, 0.0 μB", "binding_eV": {"r²SCAN": 1.81, "HSE06": 1.82}}}, "charge_levels": {"about": "Transitions between the charges that count, in eV above the perfect crystal's valence edge, so with no shallow, hydrogen-like ones. HSE06 has only the charges that r²SCAN makes stable, or nearly so, in or near its gap, at the core or in the crystal. The core's are given only within the window in which the clean core stays neutral, as judged by the clean array's bands and by opening or forming a bond to trap two carriers, with like trials of one.", "r²SCAN": {"crystal's_gap": 5.0, "in_the_perfect_crystal": {"+1/0": 0.9, "0/−1": 1.91, "−1/−2": 3.31}, "window": [1.66, 3.68], "at_the_core": {"0/−2": 3.35}, "binding_eV_with_the_Fermi_level_at_the_window's_ends": [3.28, 1.81]}, "HSE06": {"crystal's_gap": 5.79, "in_the_perfect_crystal": {"+2/+1": 0.3, "+1/0": 1.34, "0/−1": 2.52, "−1/−2": 3.87}, "window": [1.71, 4.51], "at_the_core": {"+1/0": 2.14, "0/−2": 4.04}, "binding_eV_with_the_Fermi_level_at_the_window's_ends": [3.94, 1.82]}}, "by_place": {"about": "r²SCAN's binding at each unlike place that it relaxed, with the charge 0 there and in the perfect crystal.", "columns": ["x from the core's middle (Å)", "y", "the clean site's volume (% over the crystal's)", "nearest atoms", "binding (eV)"], "rows": [[0.5, -0.4, 11.2, "3 B + 1 N at 1.56–1.79 Å", 3.28], [-1.9, -0.1, 1.5, "4 B at 1.56–1.92 Å", 1.81], [2.6, 0.0, -1.1, "4 B at 1.59–1.92 Å", 1.27], [-6.1, -6.6, 0.4, "4 B at 1.59–1.96 Å", 0.15, "between the dislocations"]]}, "structures_in_r²SCAN": {"about": "Of the main states. Atoms are given in Å from the guest, with z along the line, and at the core y normal to {111}. The crystal's nearest neighbours are 1.56 Å apart. A Löwdin charge depends on its basis, and suits only a comparison of the two places.", "clean_core": {"period_ang": 2.55, "in_5.11_ang_of_line": {"rings_of_3_4_5_or_7_atoms": {}, "atoms_without_their_four_usual_neighbours": {"B bonded to 3 N": 2, "N bonded to 3 B": 2}}, "shortest_and_longest_bonds_ang": {"B–N": [1.35, 1.72]}, "least_and_greatest_bond_angle_deg": [99, 122]}, "at_the_core": {"ang_from_the_core's_middle": 0.6, "clean_site's_Voronoi_volume_percent_over_the_crystal's": 11.2, "clean_site's_neighbours": {"B": 3}, "electron's_potential_energy_at_the_clean_site_over_the_far_atoms'_eV": 1.32, "nearest_atoms": "3 B + 1 N at 1.56–1.79 Å", "ang_off_its_site": 0.74, "host_atoms_that_moved_over_0.3_bonds": 0, "Lowdin_charge_e": -0.21, "moment_added_to_the_cell_muB": 0.0, "atoms": ["B 0.00 0.00 0.00", "B -1.14 0.88 0.59", "N 0.13 -0.05 -1.60", "B -0.08 -1.57 0.38", "B 1.38 0.66 0.92", "B -1.04 0.77 -1.51", "B 1.48 0.59 -1.59", "N 2.24 0.06 -0.39", "N 0.74 -2.14 -0.77", "B 0.01 -1.54 -2.05", "N -1.58 -2.02 0.15", "N -1.02 2.35 0.54", "N -2.40 0.19 1.06", "B 2.20 -1.52 -0.57", "N 0.70 -2.02 1.78"]}, "in_the_perfect_crystal": {"nearest_atoms": "4 B at 1.59–1.73 Å", "ang_off_its_site": 0.09, "host_atoms_that_moved_over_0.3_bonds": 0, "Lowdin_charge_e": -0.39, "moment_added_to_the_cell_muB": 1.0, "guest's_Hirshfeld_moment_muB": 0.28, "charge_correction_eV": 0.17, "atoms": ["B 0.00 0.00 0.00", "B 1.48 0.58 -0.10", "B -0.06 -1.59 -0.10", "B -0.83 0.59 1.23", "B -0.82 0.58 -1.40", "N -0.05 0.03 2.51", "N 2.20 0.03 1.22", "N 0.70 -2.08 1.22", "N 2.21 0.04 -1.37", "N 0.70 -2.10 -1.37", "N -1.55 -2.10 -0.07", "N 1.46 2.16 -0.07", "N -2.30 0.04 1.23", "N -0.80 2.16 1.23", "N -0.04 0.03 -2.63", "N -2.27 0.03 -1.35", "N -0.79 2.13 -1.35"]}}, "run_times": ["r²SCAN relaxation of the host alone in the dipole's cell, with a search for lower electronic states, in our DFT code (576 atoms): 15 s on one H100.", "a search of a defect's sites and shapes, with the learned potential PET-MAD, 2 runs (576 atoms): 494 to 774 s each on 16 vCPUs (AMD EPYC).", "r²SCAN relaxation of the defect in the dipole's cell, with a search for lower electronic states, in our DFT code, 21 runs (576 atoms): 16 to 34 s each on one H100.", "relaxations with a learned potential, and not DFT, 10 runs (576 atoms): 7 to 18 s each on one shared H100.", "r²SCAN relaxation of the host after the guest has left, in the dipole's cell, with a search for lower electronic states, in our DFT code, 6 runs (576 atoms): 15 to 25 s each on one H100.", "HSE06 single point of the defect in the dipole's cell, with a search for lower electronic states, in our DFT code, 5 runs (576 atoms): 23 to 31 s each on one H100.", "HSE06 single point of the host alone in the dipole's cell, with a search for lower electronic states, in our DFT code (576 atoms): 22 s on one H100.", "r²SCAN relaxation of carriers that the clean core traps, in the dipole's cell, with a search for lower electronic states, in our DFT code, 8 runs (576 atoms): 23 to 86 s each on one H100.", "HSE06 single point of carriers that the clean core traps, in the dipole's cell, with a search for lower electronic states, in our DFT code (576 atoms): 24 s on one H100.", "dielectric-dependent r²SCAN hybrid single point of the defect in the dipole's cell, with a search for lower electronic states, in our DFT code (576 atoms): 32 s on one H100.", "dielectric-dependent r²SCAN hybrid single point of the host alone in the dipole's cell, with a search for lower electronic states, in our DFT code (576 atoms): 36 s on one H100.", "r²SCAN relaxation of the host alone in the perfect supercell, with a search for lower electronic states, in our DFT code (576 atoms): 13 s on one H100.", "r²SCAN relaxation of the defect in the perfect supercell, with a search for lower electronic states, in our DFT code, 13 runs (576 atoms): 14 to 38 s each on one H100.", "HSE06 single point of the defect in the perfect supercell, with a search for lower electronic states, in our DFT code, 5 runs (576 atoms): 25 to 36 s each on one H100.", "HSE06 single point of the host alone in the perfect supercell, with a search for lower electronic states, in our DFT code (576 atoms): 31 s on one H100.", "dielectric-dependent r²SCAN hybrid single point of the defect in the perfect supercell, with a search for lower electronic states, in our DFT code (576 atoms): 36 s on one H100.", "dielectric-dependent r²SCAN hybrid single point of the host alone in the perfect supercell, with a search for lower electronic states, in our DFT code (576 atoms): 41 s on one H100."]}